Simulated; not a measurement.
{"formula": "MnAs", "space_group": "P6_3/mmc", "property": "relaxed structure and ground state", "method": {"name": "PBE+U (U = 3.9 eV on Mn)", "program": "dft", "in_general": "The crystal is relaxed with density functional theory in a plane-wave PAW code, using PBE+U, with spin. That is PBE, a GGA functional, with Dudarev's U of 2.4 eV on V, 2.8 eV on Cr, 3.9 eV on Mn, 3.5 eV on Fe, 3.32 eV on Co, 6.2 eV on Ni, 4.38 eV on Mo and 6.2 eV on W. DFT starts from a learned potential's guess (PET-MAD or PET-OMat) where that lies near the starting structure, and from the starting structure too where the guess goes far. A few collinear magnetic orders are tried wherever a moment survives, and the relaxation keeps the starting symmetry unless such an order, or an order of the orbitals, lowers it. All this is at 0 K, for perfectly ordered crystals, without zero-point energy, spin–orbit coupling or long-range dispersion forces. Each U acts on the metal's d orbitals, made orthogonal to its neighbours' orbitals. The values are those that Wang et al. use (2021, Sci. Rep. 11, 15496), but we refitted V's, Cr's and Fe's to measured enthalpies, since theirs act on other orbitals and are too strong on these. With a U the d electrons can settle in several states, so the DFT code searches for the lowest within the cell. Where its orbitals have less symmetry than the crystal, the atoms are free to follow.", "caveats": ["The U was chosen for oxides and halides, and favours moments. In our tests of r²SCAN+U the alloy FeAl, which has no magnetic order, got 2.7 μB on Fe.", "It is sometimes given in P6₃mc, a subgroup of this structure's P6₃/mmc."]}, "notes": ["The U was chosen for oxides and halides, and favours moments. In our tests of r²SCAN+U the alloy FeAl, which has no magnetic order, got 2.7 μB on Fe."], "caution": "Some of these results are doubtful; see the notes after them.", "values": {"volume_Å3_per_atom": 19.7, "density_g_per_cm3": 5.47, "band_gap_eV": 0.0, "magnetic_order": "ferromagnetic", "net_spin_moment_μB_per_formula_unit": 4.03, "largest_atomic_spin_moment_μB": 4.25}, "structure": {"cell": {"a": 3.871, "c": 6.071}, "sites": [["Mn", "2a", 0, 0, 0], ["As", "2c", "1/3", "2/3", 0.25]], "relaxed_in": "PBE+U (U = 3.9 eV on Mn)", "starting_structure": "a measured one from the Crystallography Open Database", "before_relaxation": {"space_group": "P6_3/mmc", "cell": {"a": 3.71, "c": 5.691}, "sites": [["Mn", "2a", 0, 0, 0], ["As", "2c", "1/3", "2/3", 0.25]]}}, "measured": ["Measured at an unlisted temperature: a = 3.710 Å and c = 5.691 Å (Wyckoff, Crystal Structures, volume 1, 1963; COD 9008898). That cell is probably in the old kX units, and so may be 0.2% too short. The relaxed volume is 16.1% larger."], "notes_on_the_results": {"notes": ["Relaxed MnAs: space group P6_3/mmc, 4 atoms in the primitive cell, 19.70 Å³ per atom, 5.47 g/cm³", "Neighbours: Mn has 6 As at 2.70 Å and 2 Mn at 3.04 Å [MnAs₆ octahedron]. As has 6 Mn at 2.70 Å.", "Formation energy: not given, since in PBE+U it is measured from an energy of Mn fitted to oxides and halides, which may not hold here. In our tests in r²SCAN+U such fitted energies put FeS₂, MoS₂, VN, WC and NiAl 0.3 to 0.6 eV per atom above their measured enthalpies.", "Energy above competing phases: not given, for the same reason.", "Magnetism: ferromagnetic, with a net moment of 4.03 μB per formula unit (μ₀M = 1.191 T). The moments within atomic spheres, whose radii are about 0.4 of each atom's shortest bond and so grow with it, are Mn 4.25, As −0.31 μB.", "This is the lowest state found from seven collinear starts. On the structure relaxed from parallel spins, rougher runs with fewer k-points give the states these energies in meV per Mn, by the share of Mn–Mn pairs that are opposed: parallel, 0; none at 3.03 Å and 1/3 at 3.88 Å, +123; all at 3.03 Å and 2/3 at 3.88 Å, +138; half at 3.03 Å and 2/3 at 3.88 Å, +158. With each relaxed and with the full k-points, the best other state of short period lies 141 meV per Mn higher. An order that turns over less often, as with two layers up and two down, or unevenly, as with one spin in four, lies closer to parallel spins, at +123 meV per Mn in the rougher runs, but isn't counted as the best other state. The list leaves out further states, from +172 up.", "Occupations of the d shells' natural orbitals, out of 1 for each spin, with U = 3.9 eV on Mn: Mn, majority 0.99 × 3, 0.95 × 2 and minority 0.18 × 2, 0.05, 0.03 × 2.", "These electrons may settle in several states, and this is the lowest that a search found in this cell.", "Band gap (PBE+U): none, so it is a metal. The density of states at the Fermi level, averaged over about 0.1 eV, is 0.28 per eV per atom. Its spin polarisation is 80%, in favour of the majority spin."], "on_the_method": {"caveats": ["Formation energy: not given, since in PBE+U it is measured from an energy of Mn fitted to oxides and halides, which may not hold here. In our tests in r²SCAN+U such fitted energies put FeS₂, MoS₂, VN, WC and NiAl 0.3 to 0.6 eV per atom above their measured enthalpies."]}}, "run_times": {"this_calculation": ["The learned potential PET-OMat, first guess at the structure, which DFT may not use (4 atoms): 8 s on 4 vCPUs (Intel Xeon).", "PBE+U single point, 14 runs (spin-polarised): from 3 s (4 atoms, 75 k-points, light settings) to 50 s (8 atoms, 540 k-points) on 4 vCPUs (AMD EPYC), summing to 2.9 min.", "PBE+U single point (16 atoms, 216 k-points, spin-polarised, light settings): 16 s on 16 vCPUs (AMD EPYC).", "PBE+U search for the lowest filling of the orbitals, 2 runs (4 atoms, 48 k-points, spin-polarised, light settings): 3 to 4 s each on 4 vCPUs (AMD EPYC).", "PBE+U relaxation, 3 runs (spin-polarised): from 8 s (4 atoms, 600 k-points, 4 steps) to 29 s (8 atoms, 300 k-points, 5 steps) on 4 vCPUs (AMD EPYC), summing to 51 s.", "PBE+U relaxation, 4 runs (spin-polarised): from 13 s (8 atoms, 224 k-points, 4 steps) to 21 s (4 atoms, 3,179 k-points, 5 steps) on 16 vCPUs, summing to 67 s.", "PBE+U single point with band energies (4 atoms, 3,179 k-points, bands at 222 k-points, spin-polarised): 28 s on 4 vCPUs (AMD EPYC).", "Together these used 40 vCPU-minutes."]}}